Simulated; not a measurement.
{"formula": "Mg6Sn3Bi", "space_group": "Cmc2_1", "property": "electric field gradients and quadrupole couplings", "method": {"name": "r²SCAN", "program": "dft", "known_error": "In our tests on 74 crystals, 83 quadrupole couplings of various elements lay typically 10% from the measured ones, and within 25% four times in five, though small ones can be far off."}, "notes": ["The gradients are for atoms at rest. Vzz is the tensor's principal value of largest size. A coupling is the size of eQVzz/h, for the isotope's tabulated quadrupole moment Q (Stone, IAEA, INDC(NDS)-0833, 2021, and for Bi arXiv:2503.19488). A site's number counts its element's sites in the structure's order. The gradients are calculated with harder PAW data than usual, which can change the gradients at elements other than Bi by about a tenth.", "Spin–orbit coupling is left out, which can move the gradients at and beside Sn and Bi. In our tests it moved some heavy elements' by next to nothing, and Bi's in Bi₂Se₃ by over half.", "The remaining notes are on the crystal's structure and ground state.", "r²SCAN puts grey tin, the reference for Sn, about 0.1 eV per atom too far below white tin, the metal (against the real difference in Mehl et al., arXiv:2010.07168). So a metal's formation energy can be about 0.1 eV too high for each Sn atom, as our fit to measured intermetallics also finds, with a wide scatter. That changes its energy above the hull only where elemental Sn is a competing phase."], "caution": "Some of these results are doubtful; see the notes after them.", "values": {"sites": {"Mg1": {"Vzz_1e21_V_per_m2": -0.6, "asymmetry": 0.65, "isotope": "25Mg", "quadrupole_coupling_size_MHz": 2.88, "highest_NQR_line_MHz": 0.806}, "Mg2": {"Vzz_1e21_V_per_m2": -1.86, "asymmetry": 0.3, "isotope": "25Mg", "quadrupole_coupling_size_MHz": 8.94, "highest_NQR_line_MHz": 2.64}, "Mg3": {"Vzz_1e21_V_per_m2": -0.98, "asymmetry": 0.54, "isotope": "25Mg", "quadrupole_coupling_size_MHz": 4.7, "highest_NQR_line_MHz": 1.34}, "Mg4": {"Vzz_1e21_V_per_m2": 0.88, "asymmetry": 0.81, "isotope": "25Mg", "quadrupole_coupling_size_MHz": 4.25, "highest_NQR_line_MHz": 1.16}, "Sn1": {"Vzz_1e21_V_per_m2": 1.41, "asymmetry": 0.52}, "Sn2": {"Vzz_1e21_V_per_m2": 12.1, "asymmetry": 0.82}, "Bi": {"Vzz_1e21_V_per_m2": -33.9, "asymmetry": 0.07, "Vzz_axis": "towards a neighbouring Mg", "isotope": "209Bi", "quadrupole_coupling_size_MHz": 346, "highest_NQR_line_MHz": 57.7}}}, "structure": {"cell": {"a": 9.504, "b": 15.385, "c": 7.329}, "sites": [["Mg", "4a", 0, 0.0417, 0], ["Mg", "4a", 0, 0.261, 0.1689], ["Mg", "8b", 0.1799, 0.4866, 0.1102], ["Mg", "8b", 0.2057, 0.2906, 0.5149], ["Sn", "4a", 0, 0.411, 0.3771], ["Sn", "8b", 0.1566, 0.1123, 0.3384], ["Bi", "4a", 0, 0.203, 0.7957]], "relaxed_in": "r²SCAN", "starting_structure": "a calculated one from the Alexandria database"}, "ground_state": {"method": "r²SCAN", "program": "dft", "energy_above_hull_meV_per_atom": 120, "magnetic_order": "none"}, "notes_on_the_results": {"notes": ["Among the atoms of Bi, Vzz lies along 2 different directions.", "By Löwdin's projections, Bi's p orbital along the axis of Vzz holds 1.59 electrons, and the two across it 1.43 each on average. These counts move charge from anions to cations, so they compare only between sites with like neighbours, and to about 0.03 electron. In our tests an imbalance of under 0.2 electron followed the gradient poorly.", "At Mg1, Mg2, Mg3, Mg4, Sn1 and Sn2, a coarser mesh of k-points may change the gradient by up to a quarter, or by 0.04 × 10²¹ V/m² where it is small.", "Where the asymmetry is near 1, Vzz's sign and axis say little."]}, "run_times": {"this_property": ["r²SCAN single point with electric field gradients, 2 runs (20 atoms, 800 eV cutoff): 3.2 min (360 k-points) and 4.7 min (192 k-points) on 16 vCPUs (Intel Xeon).", "r²SCAN single point (20 atoms, 192 k-points): 59 s on 16 vCPUs (Intel Xeon).", "Together these used 2.4 vCPU-hours."]}}